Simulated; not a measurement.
{"formula": "CuMn3Cr8Se16", "space_group": "R3m", "property": "electric field gradients and quadrupole couplings", "method": {"name": "r²SCAN", "program": "dft", "known_error": "In our tests on 74 crystals, none a known magnet or with a U, 83 quadrupole couplings lay typically 10% from the measured ones, but small ones can be far off, and in four salts with nearly degenerate d orbitals Fe's Mössbauer splittings were mostly 1.6 to 3 times too large."}, "notes": ["The gradients are for atoms at rest. Vzz is the tensor's principal value of largest size. A coupling is the size of eQVzz/h, for the isotope's tabulated quadrupole moment Q (Stone, IAEA, INDC(NDS)-0833, 2021). A site's number counts its element's sites in the structure's order.", "The gradients are those of the magnetic state, whose order, uneven filling of the orbitals or slight distortion can give a site a gradient or an asymmetry that the structure's symmetry forbids. Where it makes a site's atoms differ, the largest is given. An NQR line leaves out the hyperfine field of that order, which would split it.", "The remaining notes are on the crystal's structure and ground state.", "Without a U, r²SCAN can turn an insulating sulfide or selenide with moments into a metal, as r²SCAN did GaV₄S₈ in our tests, though most such metals had no gap in HSE06 either.", "r²SCAN can give a metal moments that are too large, or that the real one lacks, and can choose the wrong order."], "caution": "The crystal's structure or ground state is in some doubt; see the notes after the results.", "structure": {"cell": {"a": 7.49, "c": 36.616}, "sites": [["Cu", "3a", 0, 0, 0.0001], ["Mn", "3a", 0, 0, 0.1249], ["Mn", "3a", 0, 0, 0.4996], ["Mn", "3a", 0, 0, 0.6246], ["Cr", "3a", 0, 0, 0.3139], ["Cr", "3a", 0, 0, 0.812], ["Cr", "9b", 0.1654, 0.8346, 0.3944], ["Cr", "9b", 0.1654, 0.8346, 0.8967], ["Se", "3a", 0, 0, 0.1931], ["Se", "3a", 0, 0, 0.4316], ["Se", "3a", 0, 0, 0.6921], ["Se", "3a", 0, 0, 0.934], ["Se", "9b", 0.1526, 0.8474, 0.2696], ["Se", "9b", 0.1529, 0.8471, 0.7684], ["Se", "9b", 0.1767, 0.8233, 0.0218], ["Se", "9b", 0.1807, 0.8193, 0.5227]], "relaxed_in": "r²SCAN", "starting_structure": "a guess, made by putting other elements into another crystal's structure, and relaxing or resizing it with learned potentials"}, "values": {"sites": {"Cu": {"Vzz_1e21_V_per_m2": 0.71, "asymmetry": 0.0, "Vzz_axis": "along c (towards a neighbouring Se)", "isotope": "63Cu", "quadrupole_coupling_size_MHz": 3.78, "highest_NQR_line_MHz": 1.89}, "Mn1": {"Vzz_1e21_V_per_m2": -0.08, "asymmetry": 0.0, "isotope": "55Mn", "quadrupole_coupling_size_MHz": 0.606, "highest_NQR_line_MHz": 0.182}, "Mn2": {"Vzz_1e21_V_per_m2": -0.2, "asymmetry": 0.0, "isotope": "55Mn", "quadrupole_coupling_size_MHz": 1.56, "highest_NQR_line_MHz": 0.469}, "Mn3": {"Vzz_1e21_V_per_m2": 0.26, "asymmetry": 0.0, "isotope": "55Mn", "quadrupole_coupling_size_MHz": 2.04, "highest_NQR_line_MHz": 0.612}, "Cr1": {"Vzz_1e21_V_per_m2": -0.63, "asymmetry": 0.0, "isotope": "53Cr", "quadrupole_coupling_size_MHz": 2.3, "highest_NQR_line_MHz": 1.15}, "Cr2": {"Vzz_1e21_V_per_m2": -0.84, "asymmetry": 0.0, "isotope": "53Cr", "quadrupole_coupling_size_MHz": 3.04, "highest_NQR_line_MHz": 1.52}, "Cr3": {"Vzz_1e21_V_per_m2": -0.79, "asymmetry": 0.43, "isotope": "53Cr", "quadrupole_coupling_size_MHz": 2.88, "highest_NQR_line_MHz": 1.48}, "Cr4": {"Vzz_1e21_V_per_m2": -0.9, "asymmetry": 0.23, "isotope": "53Cr", "quadrupole_coupling_size_MHz": 3.27, "highest_NQR_line_MHz": 1.65}, "Se1": {"Vzz_1e21_V_per_m2": 2.22, "asymmetry": 0.0}, "Se2": {"Vzz_1e21_V_per_m2": 2.25, "asymmetry": 0.0}, "Se3": {"Vzz_1e21_V_per_m2": 2.08, "asymmetry": 0.0}, "Se4": {"Vzz_1e21_V_per_m2": 3.78, "asymmetry": 0.0}, "Se5": {"Vzz_1e21_V_per_m2": 1.57, "asymmetry": 0.01}, "Se6": {"Vzz_1e21_V_per_m2": 2.11, "asymmetry": 0.19}, "Se7": {"Vzz_1e21_V_per_m2": 2.94, "asymmetry": 0.02}, "Se8": {"Vzz_1e21_V_per_m2": 2.18, "asymmetry": 0.33}}}, "ground_state": {"method": "r²SCAN", "program": "dft", "energy_above_hull_meV_per_atom": 0, "magnetic_order": "ferromagnetic"}, "notes_on_the_results": {"notes": ["By Löwdin's projections, Cu's d orbitals hold 9.74 electrons, and dxy + dx²−y² − (dxz + dyz)/2 − dz² is +0.01, with z along the axis of Vzz. These counts move charge from anions to cations, so they compare only between sites with like neighbours, and to about 0.03 electron. A positive imbalance makes Vzz more positive, but uneven p orbitals, which aren't counted, often outweigh it.", "At Mn1, Mn2, Mn3, Cr1, Cr2, Cr3, Cr4, Se1, Se2, Se3, Se4, Se5, Se6, Se7 and Se8, a coarser mesh of k-points may change the gradient by up to a quarter, or by 0.04 × 10²¹ V/m² where it is small.", "The remaining notes are on the crystal's structure and ground state.", "The Mn ions lie on a symmetry axis and, by a rough count from the net moment, may have their d level partly filled, and no run started from a Jahn–Teller distortion that alternates from ion to ion. So r²SCAN could have missed a gap that needs such a distortion, or an order of the orbitals or charges.", "The ground state's Fermi level lies about 0.3 eV below a gap of about 0.5 eV, with 1 hole between them for every 28 atoms."]}, "run_times": {"this_property": ["r²SCAN single point with electric field gradients, 2 runs (28 atoms, spin-polarised): 2.8 min (108 k-points) and 3.3 min (196 k-points) on 16 vCPUs (AMD EPYC).", "r²SCAN single point (28 atoms, 196 k-points, spin-polarised): 5.1 min on 16 vCPUs (AMD EPYC).", "Together these used 3.0 vCPU-hours."]}}